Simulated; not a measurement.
{"formula": "Ba5IrAg", "space_group": "C2/c", "property": "electric field gradients and quadrupole couplings", "method": {"name": "r²SCAN", "program": "dft", "known_error": "These runs use's own PAW data, which differ from the ground state's."}, "notes": ["The gradients are for atoms at rest. Vzz is the tensor's principal value of largest size. A coupling is the size of eQVzz/h, for the isotope's tabulated quadrupole moment Q (Stone, IAEA, INDC(NDS)-0833, 2021). A site's number counts its element's sites in the structure's order.", "Spin–orbit coupling is left out, which can move the gradients at and beside Ir. In our tests it moved some heavy elements' by next to nothing, and Bi's in Bi₂Se₃ by over half."], "caution": "Some of these results are doubtful; see the notes after them.", "values": {"sites": {"Ba1": {"Vzz_1e21_V_per_m2": 6.24, "asymmetry": 0.45, "isotope": "137Ba", "quadrupole_coupling_size_MHz": 35.6, "highest_NQR_line_MHz": 18.4}, "Ba2": {"Vzz_1e21_V_per_m2": -4.96, "asymmetry": 0.42, "isotope": "137Ba", "quadrupole_coupling_size_MHz": 28.3, "highest_NQR_line_MHz": 14.5}, "Ba3": {"Vzz_1e21_V_per_m2": -7.14, "asymmetry": 0.19, "isotope": "137Ba", "quadrupole_coupling_size_MHz": 40.7, "highest_NQR_line_MHz": 20.5}, "Ir": {"Vzz_1e21_V_per_m2": -6.19, "asymmetry": 0.64, "Vzz_axis": "at 29° to its shortest bond (to Ba)", "isotope": "191Ir", "quadrupole_coupling_size_MHz": 122, "highest_NQR_line_MHz": 65.1}, "Ag": {"Vzz_1e21_V_per_m2": 2.34, "asymmetry": 0.87}}}, "structure": {"cell": {"a": 13.842, "b": 9.754, "c": 11.592, "beta": 113.89}, "sites": [["Ba", "4e", 0, 0.0883, 0.25], ["Ba", "8f", 0.0458, 0.2974, 0.9677], ["Ba", "8f", 0.2346, 0.063, 0.6351], ["Ir", "4a", 0, 0, 0], ["Ag", "4e", 0, 0.436, 0.25]], "relaxed_in": "r²SCAN", "starting_structure": "a calculated one from the Alexandria database"}, "ground_state": {"method": "r²SCAN", "program": "dft", "energy_above_hull_meV_per_atom": 47, "magnetic_order": "none", "kind_of_order_is_decided_in_this_method": false}, "notes_on_the_results": {"notes": ["By Löwdin's projections in the DFT code, Ir's d orbitals hold 8.33 electrons, and dxy + dx²−y² − (dxz + dyz)/2 − dz² is −0.02, with z along the axis of Vzz. These counts move charge from anions to cations, so they compare only between sites with like neighbours, and to about 0.03 electron. A positive imbalance makes Vzz more positive, but uneven p orbitals, which aren't counted, often outweigh it.", "The gradient at Ir is less sure than the known error says.", "At Ba1, Ba2, Ba3 and Ag, a coarser mesh of k-points may change the gradient by up to a quarter, or by 0.04 × 10²¹ V/m² where it is small.", "Where the asymmetry is near 1, Vzz's sign and axis say little."]}, "run_times": {"this_property": ["r²SCAN single point with electric field gradients (14 atoms, 288 k-points): 71 s on 16 vCPUs (Intel Xeon).", "r²SCAN single point with electric field gradients on a coarser k-mesh as a check (14 atoms, 144 k-points): 2.9 min on 4 vCPUs (Intel Xeon).", "r²SCAN single point (14 atoms, 144 k-points): 39 s on 16 vCPUs (Intel Xeon).", "Together these used 41 vCPU-minutes."]}}